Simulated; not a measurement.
{"formula": "Zr5GeSb3", "space_group": "P6_3/mcm", "property": "phonon-limited electrical resistivity", "method": {"name": "Harmonic phonons and their coupling to the electrons by linear response in r²SCAN, without spin–orbit coupling, and then the Boltzmann equation, whose result our own script scales to the converged plasma energy", "program": "dft", "known_error": "In our tests it gave 0.35 to 1.6 times the measured resistivities of 37 compounds, and typically 0.85 times."}, "notes": ["The mesh of phonons stands for a supercell 12 Å wide. The electrons' smearing of 0.4 eV, with which the phonons were calculated, can hide a weak charge-density wave. For the sums over the Fermi surface, the phonons and their coupling were interpolated onto a much denser mesh.", "The resistivity that is given without an axis is the inverse of the conductivity's mean over directions, the mean free path is a mean too, and the plasma energy a root mean square.", "In our tests on 20 superconductors, λ in r²SCAN was typically 1.5 times the value inferred from experiment."], "caution": "Some of these results are doubtful; see the notes after them.", "structure": {"cell": {"a": 8.666, "c": 5.867}, "sites": [["Zr", "4d", "1/3", "2/3", 0], ["Zr", "6g", 0.2643, 0, 0.25], ["Ge", "2b", 0, 0, 0], ["Sb", "6g", 0.6057, 0, 0.25]], "relaxed_in": "r²SCAN", "starting_structure": "a calculated one from the Materials Project"}, "values": {"resistivity_300K_microohm_cm": 58, "resistivity_by_axis_300K_microohm_cm": {"a": 74, "c": 40}, "resistivity_rise_300K_percent_per_K": 0.36, "resistivity_77K_microohm_cm": 9.0, "resistivity_of_8nm_wire_along_best_of_three_axes_300K_microohm_cm": 60, "current_weighted_mean_free_path_300K_nm": 4.9, "drude_lifetime_300K_fs": 11, "electronic_thermal_conductivity_by_wiedemann_franz_300K_W_per_m_K": 13, "plasma_energy_eV": 2.8, "plasma_energy_by_axis_eV": {"a": 2.5, "c": 3.3}, "root_mean_square_fermi_speed_1e6_m_per_s": 0.36, "states_of_both_spins_at_fermi_level_per_eV_per_atom": 0.47, "electron_phonon_coupling_lambda": 0.39, "transport_electron_phonon_coupling": 0.39, "phonon_energy_below_which_half_of_the_transport_coupling_lies_meV": 17, "phonon_energy_below_which_half_of_the_resistivity_at_77K_lies_meV": 15}, "ground_state": {"method": "r²SCAN", "program": "dft", "energy_above_hull_meV_per_atom": 0, "magnetic_order": "none"}, "notes_on_the_results": {"notes": ["In μΩ cm, the resistivity is 1207 times the transport coupling, λ_tr, over the square of the plasma energy in eV, times 0.96 for how fully 300 K excites the phonons, and times 1.00 for the rest: the current favours the states that scatter least, and the bands change within kT of the Fermi level. The rise with temperature and the value at 77 K are by Ziman's formula, which at 77 K lay 10 to 80% above the full Boltzmann equation in our tests.", "The wire is a square one along c, the best of three directions at right angles, whose walls scatter every electron diffusely. Wires in other directions may differ: in our two tests on cubic metals, they gave up to 7% more in NiAl, and about twice as much in ReO₃.", "The mean free path isn't scaled to the converged plasma energy, and its convergence with the mesh for the Fermi surface wasn't checked. With an eighth of the points on the mesh for the Fermi surface, the resistivity comes out within 1%, and the wire's differs by 1%. The full mesh's density of states is within 3% of the converged one. The phonons' own mesh wasn't refined."]}, "run_times": {"this_property": ["r²SCAN single point (18 atoms, 36 k-points): 13 s on 4 vCPUs (AMD EPYC).", "r²SCAN single point (18 atoms, 324 k-points): 12 s on 16 vCPUs (AMD EPYC).", "r²SCAN relaxation (18 atoms, 175 k-points, 2 steps): 12 s on 16 vCPUs (AMD EPYC).", "r²SCAN DFPT electron–phonon coupling with its ground state, Boltzmann resistivity and Eliashberg equations (18 atoms, 6×6×6 k-mesh, 2×2×2 q-mesh, 14×14×14 fine k- and q-mesh): 29 min on 60 vCPUs (Intel Xeon).", "Together these used 29 vCPU-hours."]}}